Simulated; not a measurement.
{"formula": "Ca3Pd2Ge3", "space_group": "Cmcm", "property": "relaxed structure and formation energy", "method": {"name": "r²SCAN", "program": "dft", "known_error": "On alloys and other crystals with few anions or none in our tests, it missed measured formation enthalpies by 0.05 eV per atom and volumes by 1.5% on average. Its competing phases and elements may have used any of our builds. Put on one zero, their energies agreed within 0.13 meV per atom in nine of ten, but about one magnetic run in fifty ended in another state."}, "notes": ["A learned potential took the relaxation's first steps, and DFT finished it. No distortion of lower symmetry was looked for, except any that an order of spins or orbitals brings, so the crystal may be unstable against one.", "The hull is built from a list of measured and predicted phases of these elements, in the same method. Most of those were relaxed by a learned potential and then loosely by DFT, which in a few left the potential's cell as it was.", "In our tests the cohesive energies of 22 transition metals missed by 0.4 eV per atom on average, and a compound carries its elements' errors in proportion.", "The states at the Fermi level are averaged over about 0.1 eV.", "A label such as Ca1 counts that element's sites, in the structure's order.", "The formation energy is relative to fcc Ca, fcc Pd (ferromagnetic in r²SCAN, unlike the real metal; the moments lower that metal by about 10 meV per Pd atom) and diamond Ge.", "Our list of phases has no other structure of this formula, so none was compared."], "values": {"formation_energy_eV_per_atom": -0.781, "energy_above_hull_meV_per_atom": 32, "cohesive_energy_eV_per_atom": 4.04, "band_gap_eV": 0.0, "states_at_fermi_level_per_eV_per_atom": 0.59, "unenhanced_sommerfeld_coefficient_mJ_per_K2_per_mol_of_atoms": 1.38, "density_g_per_cm3": 5.41, "volume_Å3_per_atom": 21.13, "magnetic_order": "none", "dimensions_of_bonding": 3, "is_polar": false, "nearest_neighbours_Å": {"Pd–Ge": 2.54, "Ca–Ge": 3.05}, "neighbours": {"Ca1": "5 Ge (2 at 3.05, 2 at 3.11 and 1 at 3.19 Å), 4 Pd at 3.25 Å and 6 Ca (2 at 3.59 and 4 at 3.77 Å)", "Ca2": "7 Ge (4 at 3.09, 2 at 3.27 and 1 at 3.34 Å), 4 Pd (3 at 3.12 and 1 at 3.25 Å) and 4 Ca (1 at 3.59, 1 at 3.75 and 2 at 3.77 Å)", "Pd": "4 Ge (2 at 2.54, 1 at 2.63 and 1 at 2.68 Å) and 6 Ca (3 at 3.12 and 3 at 3.25 Å)", "Ge1": "2 Pd at 2.63 Å (119° apart) and 7 Ca (2 at 3.05, 4 at 3.09 and 1 at 3.19 Å)", "Ge2": "3 Pd (2 at 2.54 and 1 at 2.68 Å), 1 Ge at 2.67 Å and 6 Ca at 3.09 to 3.34 Å"}, "shortest_distances_of_other_pairs_Å": {"Pd–Pd": 3.62}, "lowest_mixture_of_other_formulas": [{"formula": "CaPdGe", "space_group": "Imm2", "share_of_atoms": 0.75, "formation_energy_eV_per_atom": -0.832, "structure_is_from": "OQMD"}, {"formula": "CaGe", "space_group": "Cmcm", "share_of_atoms": 0.25, "formation_energy_eV_per_atom": -0.757, "structure_is_from": "the Materials Project"}], "energy_above_that_mixture_meV_per_atom": 32}, "structure": {"cell": {"a": 4.391, "b": 10.611, "c": 14.514}, "sites": [["Ca", "4c", 0, 0.1317, 0.25], ["Ca", "8f", 0, 0.4127, 0.1125], ["Pd", "8f", 0, 0.2947, 0.5938], ["Ge", "4c", 0, 0.8311, 0.25], ["Ge", "8f", 0, 0.1156, 0.0361]], "relaxed_in": "r²SCAN", "before_relaxation": {"source": "a calculated one from the Alexandria database", "space_group": "Cmcm", "cell": {"a": 4.426, "b": 10.688, "c": 14.578}, "sites": [["Ca", "4c", 0, 0.1325, 0.25], ["Ca", "8f", 0, 0.4139, 0.1123], ["Pd", "8f", 0, 0.2947, 0.5952], ["Ge", "4c", 0, 0.8329, 0.25], ["Ge", "8f", 0, 0.117, 0.0359]]}}, "notes_on_the_results": {"notes": ["The relaxed crystal is itself among the listed phases, one from Alexandria.", "No lower state came from starting with parallel or opposed spins."]}, "run_times": {"relaxation_and_ground_state": ["The learned potential PET-MAD, first guess at the structure, which DFT may not use (16 atoms): 15 s on 4 vCPUs (AMD EPYC).", "r²SCAN single point, 2 runs (16 atoms): 20 s (120 k-points, light settings) and 52 s (30 k-points, spin-polarised) on 4 vCPUs (Intel Xeon).", "r²SCAN single point, 8 runs: from 13 s (16 atoms, 120 k-points, spin-polarised, light settings) to 38 s (32 atoms, 60 k-points, spin-polarised, light settings) on 16 vCPUs (Intel Xeon), summing to 3.3 min.", "r²SCAN relaxation (16 atoms, 120 k-points, 6 steps): 22 s on 16 vCPUs (Intel Xeon).", "r²SCAN single point with band energies (16 atoms, 180 k-points, bands at 147 k-points): 37 s on 16 vCPUs (Intel Xeon).", "Together these used 74 vCPU-minutes."]}}